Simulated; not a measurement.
{"formula": "Ta3Si", "space_group": "I-4", "property": "plasma frequency and Fermi velocity", "method": {"name": "r²SCAN", "program": "The DFT code and BoltzTraP2 26.3.1", "known_error": "In our tests on 28 metals, its plasma frequencies missed the measured ones by 13% in the median and were mostly too high, most of all in the magnets Fe and FeSn, at 1.7 and 2.6 times the measured."}, "notes": ["BoltzTraP2 interpolated the bands from 294 irreducible k-points. The sums over the Fermi surface are at 300 K, without spin–orbit coupling. The plasma frequency is Drude's, unscreened. All electrons are taken to have one mean free path λ, which isn't calculated. Correlations that make electrons heavier are left out."], "values": {"plasma_frequency_eV": 1.78, "rms_fermi_velocity_1e5_m_per_s": 2.05, "resistivity_times_mean_free_path_1e-16_ohm_m2": 33.8, "lowest_plasma_frequency_eV": 1.51, "highest_plasma_frequency_eV": 1.9, "resistivity_times_mean_free_path_along_best_axis_1e-16_ohm_m2": 30.1, "resistivity_times_mean_free_path_along_worst_axis_1e-16_ohm_m2": 44.4}, "structure": {"cell": {"a": 10.256, "c": 5.116}, "sites": [["Ta", "8g", 0.019, 0.1419, 0.2415], ["Ta", "8g", 0.0841, 0.6006, 0.0144], ["Ta", "8g", 0.1864, 0.716, 0.497], ["Si", "8g", 0.0311, 0.2083, 0.7347]], "relaxed_in": "r²SCAN", "starting_structure": "a guess, made by putting other elements into another crystal's structure, and relaxing or resizing it with learned potentials"}, "ground_state": {"method": "r²SCAN", "program": "dft", "energy_above_hull_meV_per_atom": 27, "magnetic_order": "none"}, "notes_on_the_results": {"notes": ["The plasma frequency is 1.90 eV in the ab plane and 1.51 along c, with a root mean square of 1.78. On their own k-mesh, these sums have 0.49 states per eV and atom at the Fermi level.", "The resistivity times λ is 30.1 × 10⁻¹⁶ Ω m² in the ab plane and 44.4 along c, with a harmonic mean of 33.8.", "The remaining notes are on the crystal's structure and ground state.", "The crystal lies 27 meV per atom above another structure of this formula, one from the Materials Project in space group P4_2/n."]}, "run_times": {"this_property": ["r²SCAN single point with band energies, 5 runs (16 atoms, 160 k-points): from 16 s (bands at 50 k-points) to 53 s (bands at 320 k-points) on 16 vCPUs (AMD EPYC), summing to 3.0 min.", "BoltzTraP2, band interpolation and Boltzmann transport, 3 runs (16 atoms, 7 bands): from 2 s (50 irreducible k-points) to 3 s (294 irreducible k-points) on 4 vCPUs (AMD EPYC), summing to 8 s.", "Together these used 48 vCPU-minutes."]}}